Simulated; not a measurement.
{"formula": "InAs", "space_group": "F-43m", "property": "point defect", "of": {"defect": "P on In's site"}, "method": {"name": "HSE06 supercell at one k-point, with the atoms relaxed from where r²SCAN+rVV10 left them after a search in PBEsol, and corrected for its size, with r²SCAN+rVV10's changes of energy in a larger supercell of 128 atoms", "program": "VASP 6.6.1, with our DFT code for the band gap and the permittivities, and pydefect 0.10.1 for the correction", "known_error": "This sort of defect wasn't checked systematically, but donors' levels deeper than 0.1 eV were 0.3 eV from measured ones on average, and anion vacancies' 0.5 eV; those tests had no larger supercell and no relaxation in the hybrid. This method failed a later check on impurities in Ge, which was that check's only host with a gap under 1 eV. It missed 9 of 19 measured levels, and we allowed at most a fifth. With each missed one put at a band edge, it was off by 31% of the gap on average, and a guess of mid-gap by 24%. That leaves out 11 more, which it hadn't settled or hadn't been run for."}, "notes": ["Charges from +2 to −4 were calculated, in a supercell of 54 atoms whose images lie 12.9 Å apart. There, at one mean-value k-point, away from Γ, VASP relaxed 27 defect structures with PBEsol, and then, with r²SCAN+rVV10, the best at each charge that the defect held. A relaxation stops, often at its first step in the second functional, once it is predicted to gain under 4 meV more in the first or 8 meV in the second, and that gain is counted. One that runs out of steps may have up to 50 meV left. The size correction (after Kumagai and Oba) uses a static permittivity of 14.9, from our DFT code's perturbation theory with r²SCAN. That functional gives this crystal a direct gap of only 0.15 eV, so the permittivity is a rough one, from a coarse k-mesh that avoids the points of high symmetry.", "Only the nearest neighbours are listed, so longer bonds may be left out."], "caution": "Some of these results are doubtful; see the notes after them.", "structure": {"cell": {"a": 6.082}, "sites": [["In", "4a", 0, 0, 0], ["As", "4c", 0.25, 0.25, 0.25]], "relaxed_in": "r²SCAN+rVV10", "starting_structure": "a measured one from the Crystallography Open Database"}, "values": {"host_band_gap_eV": 0.43, "stable_charges": null, "transition_levels": [{"charges": "+2/+1", "above_valence_band_eV": null, "below_conduction_band_eV": null}, {"charges": "+1/0", "above_valence_band_eV": null, "below_conduction_band_eV": null}]}, "ground_state": {"method": "r²SCAN+rVV10", "program": "our DFT code", "energy_above_hull_meV_per_atom": 0, "magnetic_order": "none"}, "notes_on_the_results": {"notes": ["VASP then relaxed the perfect cell and seven of the defect's structures in HSE06, on the same lattice but without dispersion forces. The perfect cell's atoms hardly moved. The valence-band top is the perfect cell's highest level, moved by r²SCAN's step from its k-point to the true top, and the gap of 0.4 eV is HSE06's by our DFT code.", "With r²SCAN+rVV10, VASP also relaxed the states that are stable or nearly so in a larger supercell, of 128 atoms whose images lie 17.2 Å apart, and corrected them likewise. That changed their energies by −0.14 eV at +2, +0.02 eV at +1 and +0.16 eV at 0. HSE06 wasn't run in that cell, and its energies at those charges are given the same changes. A still larger cell might move a level by up to as much again, either way.", "As the Fermi level rises through the gap, the defect's charge seems to go from +2 to +1, then 0. (+2/+1) isn't settled: at a charge of +1, the search for a trapped electron found only one that has at most a quarter of its orbital on any one atom, and whose depth this method can't give. (+1/0) isn't settled: at a charge of +1, the search for a trapped electron found only one that has at most a quarter of its orbital on any one atom, and whose depth this method can't give. It isn't known whether the defect can turn negative.", "Counting from the valence-band top, the study from r²SCAN+rVV10's energies, in the same gap, has (+2/+1) at 0.37 eV; (+1/0) not settled.", "At a charge of +2, it has 4 As at 2.40 Å, where In had 4 As at 2.63 Å.", "The defect's own relaxation in HSE06 gained 0.01 eV at +2, 0.01 eV at +1, 0.00 eV at 0, 0.01 eV at −1, 0.08 eV at −2, 0.02 eV at −3 and 0.02 eV at −4.", "These further numbers aren't settled. By HSE06's own states, at +2, +1, 0, −1, −2, −3 and −4, (+2/+1) lies 0.15 eV inside the conduction band, and (+1/0) lies 0.38 eV inside the conduction band.", "This defect has settled charges or levels only in r²SCAN+rVV10, so no other functional confirms them.", "Across a series of dopants on In's site in this crystal, r²SCAN+rVV10 and HSE06 only partly agree on the trend of the levels that both give as values. Among 14 dopants, 27 pairs of those levels have the same charges and lie at least 5% of the gap apart in some functional, and both put 20 of these pairs in the same order. That leaves out any level that one of them doesn't settle, on which they may agree less. On whether a dopant can turn positive, negative, both or neither anywhere in the gap, they agree for 20 of the 21 whose stable charges both give. DD-RSH-CAM has too few of those levels to be compared.", "The remaining notes are on the crystal's structure and ground state.", "In r²SCAN+rVV10, a gap as narrow as this crystal's is often half the real one, or less."]}, "run_times": {"this_property": ["Our DFT code, r²SCAN single point, 2 runs (2 atoms): 2 s (6×6×6 k-mesh) and 6 s (9×9×9 k-mesh) on 4 vCPUs (AMD EPYC 9R45).", "Our DFT code, r²SCAN single point with band energies, 4 runs (2 atoms, 7×7×7 k-mesh): from 3 s (bands at 2 k-points) to 5 s (bands at 4 k-points) on 4 vCPUs, summing to 16 s.", "Our DFT code, HSE06 single point with band energies, 2 runs (2 atoms, 7×7×7 k-mesh): 5 s (bands at 1 k-point) and 17 s (bands at 2 k-points) on 16 vCPUs (AMD EPYC).", "Our DFT code, r²SCAN DFPT permittivity and Born charges with their ground state (2 atoms, 5×5×5 k-mesh): 16 s on 4 vCPUs (Intel Xeon Platinum 8488C).", "Our DFT code, r²SCAN DFPT Γ-point phonons with their ground state (2 atoms, 5×5×5 k-mesh): 31 s on 4 vCPUs (Intel Xeon Platinum 8259CL).", "pydefect, finite-size charge corrections, 44 runs: 1 to 3 s each on 4 vCPUs, summing to 93 s.", "Its runs, timed or not, include those on the perfect crystal, and the semilocal search for the defect's structures."]}}